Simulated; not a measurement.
{"formula": "MnSnO4", "space_group": "I4_1md", "property": "refractive index and optical absorption", "method": {"name": "r²SCAN+U by independent particles, moved to HSE06's gap, without excitons, local fields, phonons or spin–orbit coupling", "program": "dft", "known_error": "We have no test on magnets, and in our tests on 54 other crystals with direct gaps over 1.2 eV, it missed the refractive index measured below the gap by 3% on average."}, "notes": ["In a magnet one shift for all transitions is crude, and those within an ion's own shell, which colour many such crystals, are missing. Its magnetic order, with its orbitals, has less symmetry than the given structure, and so adds to any difference between polarisations. Domains, or warmth, would average that part out.", "The onsets share the error of HSE06's gap. In our tests on 44 magnetic insulators of 3d metals, HSE06 missed the measured gap, mostly an edge of absorption, by 0.7 eV on average, and was usually too wide.", "The remaining notes are on the crystal's structure and ground state.", "In our tests on oxides, the gap in r²SCAN with a U missed measured ones by 0.5 eV on average, and was about as often too wide as too narrow.", "r²SCAN+U can choose the wrong magnetic order, or give one to a crystal that really has none."], "caution": "Some of these results are doubtful; see the notes after them.", "values": {"refractive_index_at_long_wavelengths": 2.38, "electronic_permittivity": 5.66, "refractive_index_at_589_nm": 2.54, "refractive_index_at_589_nm_by_polarisation": {"across c": 2.52, "along c": 2.58}, "birefringence_at_long_wavelengths": 0.099, "birefringence_at_589_nm": 0.079, "abbe_number": null, "onset_of_direct_absorption_at_1_per_μm_eV": 3.03, "onset_above_band_gap_eV": 0.63, "onset_of_direct_absorption_at_10_per_μm_eV": 3.23, "direct_absorption_at_589_nm_per_μm": 0, "efficiency_of_an_ideal_solar_cell_0.5_μm_thick_by_direct_absorption_percent": 4.2}, "structure": {"cell": {"a": 6.478, "c": 6.119}, "sites": [["Mn", "4a", 0, 0, 0], ["Sn", "4a", 0, 0, 0.4963], ["O", "8b", 0, 0.303, 0.0107], ["O", "8b", 0, 0.3102, 0.4804]], "relaxed_in": "r²SCAN+U (U = 1.7 eV on Mn)", "starting_structure": "a calculated one from the Alexandria database"}, "ground_state": {"method": "r²SCAN+U", "program": "dft", "energy_above_hull_meV_per_atom": 65, "magnetic_order": "antiferromagnetic"}, "notes_on_the_results": {"notes": ["Every transition is moved up by 1.15 eV, which makes the least direct gap 2.57 eV, as in HSE06. The band gap in HSE06 is 2.40 eV, and without phonons nothing is absorbed between the two.", "The transition across r²SCAN+U's least direct gap is forbidden or nearly so: its Kane energy 2|p|²/m is under 0.01 eV. The first transition at that point whose mean Kane energy is 1 eV or more lies 1.46 eV higher.", "Direct absorption that is under 1 per μm, but can still matter in a thick piece, begins at the least direct gap of 2.57 eV.", "Some polarisation reaches 1 per μm at 2.87 eV, and at 3.19 eV all of them do, a spread of 0.32 eV. By axis, it is first reached at 2.94 eV across c and 3.18 eV along c.", "Up to 10 eV, the mean ε₂, smoothed by 0.1 eV, has peaks of 6.1 at 4.2 eV and 8.7 at 5.2 eV.", "The mean index rises by 0.1540 from 656 to 486 nm, for an Abbe number of 10.0, which doesn't count, since the crystal absorbs at or near those wavelengths.", "Sunlight (AM1.5G) offers 7.5 mA/cm² above the band gap of 2.40 eV, of which a film 500 nm thick on a mirror, with no reflection at its front, absorbs 2.2 by direct transitions. With only the radiative loss of a perfect absorber with that gap, a film's efficiency would be 4.2%.", "The order of its spins splits polarisations that the given structure makes alike, so the spread of the onsets is unsure, and the birefringence may owe something to that order.", "The remaining notes are on the crystal's structure and ground state.", "The crystal lies 65 meV per atom above another structure of this formula, one from our own calculations in space group Pbcn."]}, "run_times": {"this_property": ["HSE06 single point with band energies (24 atoms, 30 k-points, bands at 4 k-points, spin-polarised): 59 s on 16 vCPUs (AMD EPYC).", "r²SCAN+U single point with independent-particle optics (24 atoms, 180 k-points, 187 bands, k·p interpolation between the k-points, spin-polarised): 2.1 min on 16 vCPUs (AMD EPYC).", "r²SCAN+U single point with independent-particle optics (24 atoms, 180 k-points, 1 k-point for the optics, 50 empty bands, spin-polarised): 91 s on 16 vCPUs (AMD EPYC).", "Together these used 74 vCPU-minutes."]}}